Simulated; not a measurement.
{"formula": "C9H14O3", "space_group": "P-1", "property": "refractive index and optical absorption", "method": {"name": "r²SCAN+rVV10 by independent particles, moved to HSE06's gap, without excitons, local fields, phonons or spin–orbit coupling", "program": "dft", "known_error": "In our tests on three crystals of molecules or rare-gas atoms the refractive index was 6 to 9% too high, partly because their relaxed cells are denser than the measured ones."}, "notes": ["Local fields, which are strong in a molecule or a molecular ion, would lower the index most along its bonds, and can halve the birefringence, though they hardly changed a carbonate's.", "The onsets rest on HSE06's gap, which is too narrow in such crystals, and leave out excitons, which lower a real edge and so take back much of that error, or reverse it. In our two tests, that gap lay 0.3 and 0.4 eV above the measured edge of absorption.", "Coordinates of k are in the reciprocal axes of the conventional cell.", "The remaining notes are on the crystal's structure and ground state.", "In a crystal of molecules, the gap in r²SCAN+rVV10 was typically 35 to 45% narrower than by G₀W₀ in our tests."], "structure": {"cell": {"a": 5.824, "b": 5.931, "c": 13.569, "alpha": 91.65, "beta": 90.95, "gamma": 116.86}, "sites": [["C", "2i", 0.0131, 0.2662, 0.1293], ["C", "2i", 0.0545, 0.3033, 0.4127], ["C", "2i", 0.0708, 0.7665, 0.7664], ["C", "2i", 0.1391, 0.2648, 0.3101], ["C", "2i", 0.1807, 0.0268, 0.3068], ["C", "2i", 0.1931, 0.8457, 0.9487], ["C", "2i", 0.2636, 0.3949, 0.1075], ["C", "2i", 0.3902, 0.4977, 0.2888], ["C", "2i", 0.4668, 0.5098, 0.1825], ["H", "2i", 0.0269, 0.4746, 0.414], ["H", "2i", -0.0032, 0.86, 0.3159], ["H", "2i", 0.1189, 0.7978, 0.0225], ["H", "2i", 0.1394, 0.6244, 0.7508], ["H", "2i", 0.2038, 0.3305, 0.4683], ["H", "2i", 0.238, 0.9515, 0.7612], ["H", "2i", 0.2516, 0.0038, 0.2349], ["H", "2i", 0.2774, 0.9856, 0.4431], ["H", "2i", 0.2889, 0.0514, 0.9431], ["H", "2i", 0.3391, 0.7805, 0.9365], ["H", "2i", 0.3178, 0.4168, 0.0309], ["H", "2i", 0.3239, 0.9141, 0.5953], ["H", "2i", 0.3704, 0.6702, 0.3061], ["H", "2i", 0.451, 0.4917, 0.6639], ["O", "2i", 0.1737, 0.9096, 0.5596], ["O", "2i", 0.3046, 0.3789, 0.8391], ["O", "2i", 0.3646, 0.0391, 0.3802]], "relaxed_in": "r²SCAN+rVV10", "starting_structure": "a measured one from the Crystallography Open Database"}, "values": {"refractive_index_at_long_wavelengths": 1.64, "electronic_permittivity": 2.69, "refractive_index_at_589_nm": 1.67, "refractive_index_at_589_nm_by_polarisation": {"at 4° from b": 1.54, "along c": 1.61, "nearly perpendicular to the bc plane": 1.83}, "birefringence_at_long_wavelengths": 0.25, "birefringence_at_589_nm": 0.285, "abbe_number": 36, "onset_of_direct_absorption_at_1_per_μm_eV": 4.74, "onset_above_band_gap_eV": 0.23, "onset_of_direct_absorption_at_10_per_μm_eV": 5.27, "direct_absorption_at_589_nm_per_μm": 0, "efficiency_of_an_ideal_solar_cell_0.5_μm_thick_by_direct_absorption_percent": 0.0}, "ground_state": {"method": "r²SCAN+rVV10", "program": "dft", "energy_above_hull_meV_per_atom": 151, "magnetic_order": "none"}, "notes_on_the_results": {"notes": ["Every transition is moved up by 1.28 eV, which makes the least direct gap 4.55 eV, as in HSE06. The band gap in HSE06 is 4.50 eV, and without phonons nothing is absorbed between the two.", "The transition across r²SCAN+rVV10's least direct gap, at a point near k = (0.57, −0.23, 0.24), is forbidden or nearly so: its Kane energy 2|p|²/m is under 0.01 eV. The first transition at that point whose mean Kane energy is 1 eV or more lies 0.91 eV higher.", "Some polarisation reaches 1 per μm at 4.71 eV, and at 5.48 eV all of them do, a spread of 0.77 eV. The first polarisation lies at 50° from b and the last at 11° from b, 52° apart. In between, the strongest absorption falls back to 0.72 per μm, at 5.12 eV.", "Up to 12 eV, the mean ε₂, smoothed by 0.1 eV, has peaks of 5.4 at 5.4 eV and 0.68 at 8.0 eV.", "The remaining notes are on the crystal's structure and ground state.", "Its volume ends 8% smaller than in the measured structure from which it began. The calculation leaves out thermal and zero-point expansion."]}, "run_times": {"this_property": ["HSE06 single point with band energies (52 atoms, 18 k-points, bands at 8 k-points): 32 s on 16 vCPUs (Intel Xeon).", "r²SCAN+rVV10 single point with independent-particle optics (52 atoms, 40 k-points, 20-point k-mesh for the optics, 180 bands, k·p interpolation between the k-points): 44 s on 16 vCPUs (Intel Xeon).", "r²SCAN+rVV10 single point with independent-particle optics (52 atoms, 40 k-points, 1 k-point for the optics, 69 empty bands): 25 s on 16 vCPUs (Intel Xeon).", "Together these used 27 vCPU-minutes."]}}